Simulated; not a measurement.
{"series": "Permittivity and gap: rutile TiO₂ with 1 Al for Ti and 1 F for O in 8 formula units, in the lowest arrangement found, as a (110) film clamped to the lattice of an electrode", "what_changes": "the electrode", "about": "These values are gathered from the members' own records, and the series may have further members that aren't given here. A pair of members is compared in the methods that have both. The methods disagree on it if two put it in opposite orders, each by more than any stated margin, and it's otherwise too close to tell if one is within that margin. Signs are counted likewise. A percentage is null where the mean size is within the margin. Agreement between methods doesn't show that they're right.", "quantities": [{"quantity": "1000 over the static permittivity normal to the film", "methods_and_checks": ["DFT in VASP at 0 K, in small ordered cells, from structures that the learned potential PET-MAD proposed. Each functional has its own relaxations. A ferroelectric cell's permittivity is that of one frozen domain. So a dopant or strain that makes it more polar can lower it here, and yet raise it at room temperature, by bringing the Curie point nearer. No such permittivity has a check against measurements. Of the checks against measurements that bear on such cells, r²SCAN+rVV10 passed 1 and missed 4, as the members' records say. It missed the check of changes with doping and alloying. A doped cell is one arrangement in one shape of cell, either of which can decide the sign of a change. Undoped rutile TiO₂ is much too soft here. Its permittivity in r²SCAN+rVV10 is about 270 along a and 440 along c, against a measured 90 and 167 at room temperature, and 115 and 251 at 4 K (Samara and Peercy). So it probably turns polar too readily with strain or dopants. In PBEsol even the stress-free crystal distorts, by its vibration at (½, ½, ¼), which the real one doesn't."], "members": [{"member": "IrO₂", "note": "By formal charges, its ions' shifts give a polarisation in µC/cm² of 35.2 in r²SCAN+rVV10, 38.3 in PBEsol and 35.8 in the LDA. Its own record lists a doubt.", "r²SCAN+rVV10": 10.6, "PBEsol": 10.8, "LDA": 11.9}, {"member": "MoO₂", "note": "By formal charges, its ions' shifts give a polarisation in µC/cm² of 11.2 in r²SCAN+rVV10, 11 in PBEsol and 10.3 in the LDA. Its own record lists a doubt.", "r²SCAN+rVV10": 21.2, "PBEsol": 18.2, "LDA": 22.2}, {"member": "RuO₂", "note": "By formal charges, its ions' shifts give a polarisation in µC/cm² of 24.4 in r²SCAN+rVV10, 27.2 in PBEsol and 23.2 in the LDA. Its own record lists a doubt.", "r²SCAN+rVV10": 7.2, "PBEsol": 6.6, "LDA": 6.9}, {"member": "SnO₂", "note": "By formal charges, its ions' shifts give a polarisation in µC/cm² of 16.9 in r²SCAN+rVV10, 19.5 in PBEsol and 21.2 in the LDA. Its own record lists a doubt.", "r²SCAN+rVV10": 24.8, "PBEsol": 25.8, "LDA": 27.0}], "agreement": {"margin": 0.4, "all methods": {"on_each_member's_sign": {"agree": 4, "disagree": 0}, "on_each_pair's_order": {"agree": 6, "disagree": 0}}, "PBEsol against r²SCAN+rVV10": {"on_each_member's_sign": {"agree": 4, "disagree": 0}, "on_each_pair's_order": {"agree": 6, "disagree": 0}, "mean_difference": -0.6, "mean_absolute_difference_as_percent_of_the_mean_size": 7.5, "mean_absolute_difference_in_changes_between_members_as_percent_of_their_mean_size": 20.2}, "LDA against r²SCAN+rVV10": {"on_each_member's_sign": {"agree": 4, "disagree": 0}, "on_each_pair's_order": {"agree": 6, "disagree": 0}, "mean_difference": 1.05, "mean_absolute_difference_as_percent_of_the_mean_size": 7.5, "mean_absolute_difference_in_changes_between_members_as_percent_of_their_mean_size": 12.3}}}, {"quantity": "1000 over the mean static permittivity", "methods_and_checks": ["DFT in VASP at 0 K, in small ordered cells, from structures that the learned potential PET-MAD proposed. Each functional has its own relaxations. A ferroelectric cell's permittivity is that of one frozen domain. So a dopant or strain that makes it more polar can lower it here, and yet raise it at room temperature, by bringing the Curie point nearer. No such permittivity has a check against measurements. Of the checks against measurements that bear on such cells, r²SCAN+rVV10 passed 1 and missed 4, as the members' records say. It missed the check of changes with doping and alloying. A doped cell is one arrangement in one shape of cell, either of which can decide the sign of a change. Undoped rutile TiO₂ is much too soft here. Its permittivity in r²SCAN+rVV10 is about 270 along a and 440 along c, against a measured 90 and 167 at room temperature, and 115 and 251 at 4 K (Samara and Peercy). So it probably turns polar too readily with strain or dopants. In PBEsol even the stress-free crystal distorts, by its vibration at (½, ½, ¼), which the real one doesn't."], "members": [{"member": "IrO₂", "note": "By formal charges, its ions' shifts give a polarisation in µC/cm² of 35.2 in r²SCAN+rVV10, 38.3 in PBEsol and 35.8 in the LDA. Its own record lists a doubt.", "r²SCAN+rVV10": 14.6, "PBEsol": 15.5, "LDA": 15.4}, {"member": "MoO₂", "note": "By formal charges, its ions' shifts give a polarisation in µC/cm² of 11.2 in r²SCAN+rVV10, 11 in PBEsol and 10.3 in the LDA. Its own record lists a doubt.", "r²SCAN+rVV10": 19.6, "PBEsol": 17.0, "LDA": 17.6}, {"member": "RuO₂", "note": "By formal charges, its ions' shifts give a polarisation in µC/cm² of 24.4 in r²SCAN+rVV10, 27.2 in PBEsol and 23.2 in the LDA. Its own record lists a doubt.", "r²SCAN+rVV10": 8.5, "PBEsol": 9.0, "LDA": 7.9}, {"member": "SnO₂", "note": "By formal charges, its ions' shifts give a polarisation in µC/cm² of 16.9 in r²SCAN+rVV10, 19.5 in PBEsol and 21.2 in the LDA. Its own record lists a doubt.", "r²SCAN+rVV10": 18.6, "PBEsol": 20.1, "LDA": 19.5}], "agreement": {"margin": 0.4, "all methods": {"on_each_member's_sign": {"agree": 4, "disagree": 0}, "on_each_pair's_order": {"agree": 5, "disagree": 1}}, "PBEsol against r²SCAN+rVV10": {"on_each_member's_sign": {"agree": 4, "disagree": 0}, "on_each_pair's_order": {"agree": 5, "disagree": 1}, "mean_difference": 0.075, "mean_absolute_difference_as_percent_of_the_mean_size": 9.0, "mean_absolute_difference_in_changes_between_members_as_percent_of_their_mean_size": 34.0}, "LDA against r²SCAN+rVV10": {"on_each_member's_sign": {"agree": 4, "disagree": 0}, "on_each_pair's_order": {"agree": 5, "disagree": 1}, "mean_difference": -0.225, "mean_absolute_difference_as_percent_of_the_mean_size": 7.0, "mean_absolute_difference_in_changes_between_members_as_percent_of_their_mean_size": 27.1}}}, {"quantity": "the permittivity between fields of ±1 MV/cm normal to the film", "methods_and_checks": ["DFT in VASP at 0 K, in small ordered cells, from structures that the learned potential PET-MAD proposed. Each functional has its own relaxations. Of the checks against measurements that bear on such cells, r²SCAN+rVV10 passed none and missed 1, as the members' records say. A doped cell is one arrangement in one shape of cell, either of which can decide the sign of a change."], "members": [{"member": "IrO₂", "note": "Its own record lists a doubt.", "r²SCAN+rVV10": 91.6, "PBEsol": 89.5, "LDA": 81.8}, {"member": "MoO₂", "note": "Its own record lists a doubt.", "r²SCAN+rVV10": 47.2, "PBEsol": 55.6, "LDA": 44.8}, {"member": "RuO₂", "note": "The field switches it in r²SCAN+rVV10 and PBEsol. Its own record lists a doubt.", "r²SCAN+rVV10": 151.0, "PBEsol": 160.0, "LDA": 139.0}, {"member": "SnO₂", "note": "Its own record lists a doubt.", "r²SCAN+rVV10": 40.4, "PBEsol": 39.2, "LDA": 37.4}], "agreement": {"margin": 4.2, "all methods": {"on_each_member's_sign": {"agree": 4, "disagree": 0}, "on_each_pair's_order": {"agree": 6, "disagree": 0}}, "PBEsol against r²SCAN+rVV10": {"on_each_member's_sign": {"agree": 4, "disagree": 0}, "on_each_pair's_order": {"agree": 6, "disagree": 0}, "mean_difference": 3.53, "mean_absolute_difference_as_percent_of_the_mean_size": 6.3, "mean_absolute_difference_in_changes_between_members_as_percent_of_their_mean_size": 11.4}, "LDA against r²SCAN+rVV10": {"on_each_member's_sign": {"agree": 4, "disagree": 0}, "on_each_pair's_order": {"agree": 6, "disagree": 0}, "mean_difference": -6.8, "mean_absolute_difference_as_percent_of_the_mean_size": 8.2, "mean_absolute_difference_in_changes_between_members_as_percent_of_their_mean_size": 9.5}}}, {"quantity": "the gap, in eV", "methods_and_checks": ["DFT in VASP at 0 K, in small ordered cells, from structures that the learned potential PET-MAD proposed. Each functional has its own relaxations, but for the hybrids and any G₀W₀, which are on the r²SCAN+rVV10 structures. Of the checks against measurements that bear on such cells, HSE06 passed 1 and missed none, as the members' records say. A doped cell is one arrangement in one shape of cell, either of which can decide the sign of a change."], "members": [{"member": "IrO₂", "note": "Its own record lists a doubt.", "r²SCAN+rVV10": 2.56, "PBEsol": 2.21, "LDA": 2.18, "HSE06": 3.77, "dielectric-dependent hybrid": 3.58}, {"member": "MoO₂", "note": "Its own record lists a doubt.", "r²SCAN+rVV10": 2.7, "PBEsol": 2.31, "LDA": 2.25, "HSE06": 3.89, "dielectric-dependent hybrid": 3.82}, {"member": "RuO₂", "note": "Its own record lists a doubt.", "r²SCAN+rVV10": 2.49, "PBEsol": 2.13, "LDA": 2.09, "HSE06": 3.69, "dielectric-dependent hybrid": 3.47}, {"member": "SnO₂", "note": "Its own record lists a doubt.", "r²SCAN+rVV10": 2.66, "PBEsol": 2.33, "LDA": 2.28, "HSE06": 3.88, "dielectric-dependent hybrid": 3.85}], "agreement": {"margin": 0.02, "all methods": {"on_each_member's_sign": {"agree": 4, "disagree": 0}, "on_each_pair's_order": {"agree": 5, "disagree": 1}}, "PBEsol against r²SCAN+rVV10": {"on_each_member's_sign": {"agree": 4, "disagree": 0}, "on_each_pair's_order": {"agree": 5, "disagree": 0, "too_close_to_tell": 1}, "mean_difference": -0.358, "mean_absolute_difference_as_percent_of_the_mean_size": 13.7, "mean_absolute_difference_in_changes_between_members_as_percent_of_their_mean_size": 26.0}, "LDA against r²SCAN+rVV10": {"on_each_member's_sign": {"agree": 4, "disagree": 0}, "on_each_pair's_order": {"agree": 5, "disagree": 1}, "mean_difference": -0.403, "mean_absolute_difference_as_percent_of_the_mean_size": 15.5, "mean_absolute_difference_in_changes_between_members_as_percent_of_their_mean_size": 31.5}, "HSE06 against r²SCAN+rVV10": {"on_each_member's_sign": {"agree": 4, "disagree": 0}, "on_each_pair's_order": {"agree": 5, "disagree": 0, "too_close_to_tell": 1}, "mean_difference": 1.2, "mean_absolute_difference_as_percent_of_the_mean_size": 46.3, "mean_absolute_difference_in_changes_between_members_as_percent_of_their_mean_size": 13.7}, "dielectric-dependent hybrid against r²SCAN+rVV10": {"on_each_member's_sign": {"agree": 4, "disagree": 0}, "on_each_pair's_order": {"agree": 5, "disagree": 1}, "mean_difference": 1.08, "mean_absolute_difference_as_percent_of_the_mean_size": 41.4, "mean_absolute_difference_in_changes_between_members_as_percent_of_their_mean_size": 100.0}}}]}